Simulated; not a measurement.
{"formula": "CaNiIn", "space_group": "C2/m", "property": "orbital make-up of the electronic states", "method": {"name": "r²SCAN, with Löwdin's projections of the states", "program": "our DFT code", "known_error": "In our tests on 61 crystals, our DFT code and VASP agreed within 0.05 eV on a centre and 1 point on a share nine times in ten, but another choice of orbitals often changes a share by 10 to 60% of itself, and typically moves a centre by 0.1 eV, or by 0.3 for an early metal's d and 0.7 for a metal's p."}, "notes": ["Our DFT code projects the states on free atoms' orbitals, made orthogonal by Löwdin's method, and our own script averages over energy, so counts and shares are approximate.", "A shell's centre is the mean energy of the middle 80% of its filled states, over all its element's atoms, and its marks are the means around their 10% and 90% points. Its count includes its share of the bonds, so a formally empty shell has one too.", "Energies are from the Fermi level, and states are counted down to −12 eV, or −17 for In 5s and In 5p. A shell may have gaps between its marks, so its centre is a mean and needn't be a level. Weight in a distant band can pull a mark far out, and the centre too.", "Densities of states are of both spins, and are converged to about 5%, except beside narrow peaks and in dips. Those at the Fermi level are averaged over about 0.1 eV, so beside a steep edge they take in its tail.", "The rest of the states lies in shells that aren't named, such as most elements' outer s, or in no orbital, as between the atoms. Most metals' empty p shells aren't projected on, so their neighbours' counts and shares take in part of that weight.", "The empty d shell of Ca is projected on for the shares, and not for the counts.", "The d shell of Ca is wide enough to take in part of the neighbours' states, so its weight at the Fermi level can be too high.", "These states are calculated without spin–orbit coupling, which would split In 5p."], "structure": {"cell": {"a": 12.283, "b": 4.163, "c": 5.249, "beta": 102.11}, "sites": [["Ca", "4i", 0.1267, 0, 0.3199], ["Ni", "4i", 0.2165, 0, 0.8897], ["In", "4i", 0.4118, 0, 0.2067]], "relaxed_in": "r²SCAN", "starting_structure": "a calculated one from the Alexandria database"}, "values": {"filled_shells": {"Ni 3d": {"electrons_per_atom": 9.0, "centre_eV": -1.63, "lower_mark_eV": -2.6, "upper_mark_eV": -0.7}, "In 5s": {"electrons_per_atom": 1.4, "centre_eV": -5.68, "lower_mark_eV": -7.4, "upper_mark_eV": -2.0}, "In 5p": {"electrons_per_atom": 2.7, "centre_eV": -2.2, "lower_mark_eV": -4.8, "upper_mark_eV": -0.5}}, "states_at_the_fermi_level_per_eV_per_atom": 0.48, "mean_states_per_eV_per_atom_in_ranges_from_the_fermi_level": {"−1.5 to 0 eV": 1.17, "−0.3 to 0 eV": 0.53, "0 to 0.3 eV": 0.44, "0 to 1.5 eV": 0.49}, "shares_at_the_fermi_level_percent": {"Ni 3d": 41, "In 5p": 29, "Ca 3d": 16, "In 5s": 4, "the rest": 10}, "states_at_the_fermi_level_per_eV_per_atom_of_its_element": {"Ca 3d": 0.24, "Ni 3d": 0.59, "In 5s": 0.052, "In 5p": 0.43}}, "ground_state": {"method": "r²SCAN", "program": "our DFT code", "energy_above_hull_meV_per_atom": 22, "magnetic_order": "none"}, "notes_on_the_results": {"notes": ["Within 1.5 eV of the Fermi level the density of states, per eV and atom and averaged over about 0.1 eV, is highest (1.94) at −0.95 eV. It stays above half of that from −2.53 to −0.68 eV, which reaches beyond those 1.5 eV. Within 1.5 eV of the Fermi level it is lowest (0.40) at +0.30 eV."]}, "run_times": {"this_property": ["Our DFT code, r²SCAN single point with density of states, 2 runs (6 atoms, 567 k-points, 3,757-point k-mesh for the density of states): 36 to 41 s each on 16 vCPUs (AMD EPYC).", "Of these, the runs added for the analysis of the shells (methods run: r²SCAN) used 9.6 vCPU-minutes.", "Of these, the runs added for the analysis of the Fermi level (methods run: r²SCAN) used 11 vCPU-minutes.", "A calculation may also rest on runs that weren't added for it."]}}